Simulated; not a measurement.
{"series": "Ru(dmbd)(CO)3* → Ru(dmbd)(CO)2* + CO* (dmbd is 2,3-dimethylbutadiene, C6H10) on RuAl(100)", "what_changes": "the layer that covers the face", "about": "These values are gathered from the members' own records, and the series may have further members that aren't given here. A pair of members is compared in the methods that have both. The methods disagree on it if two put it in opposite orders, each by more than any stated margin, and it's otherwise too close to tell if one is within that margin. Signs are counted likewise. A percentage is null where the mean size is within the margin. Agreement between methods doesn't show that they're right.", "quantities": [{"quantity": "the top above the free molecule, in eV", "methods_and_checks": ["Plane-wave PAW DFT. rev-vdW-DF2 made the structures and vibrations, from starts that learned potentials proposed, and r²SCAN+rVV10, optB88-vdW and RPBE are single points on those structures. optB88-vdW is close kin to rev-vdW-DF2, so their agreement shows little. RPBE has no dispersion, so it binds large fragments too weakly, to the slab and to each other. A star marks what is adsorbed. Energies are electronic, with no zero-point energy unless they say so. PET-MAD ran with D3 dispersion. A covered cell keeps its whole layer, and no barrier to getting through that is counted. Against 15 barriers of small molecules on Ru, Rh, Ir and NiAl, derived from measurements (three are those of functionals that match molecular beams, one of them RPBE), the mean absolute error was 0.41 eV (46% of the mean size) in rev-vdW-DF2, 0.50 (55%) in r²SCAN+rVV10, 0.35 (39%) in optB88-vdW and 0.16 (18%) in RPBE. On average rev-vdW-DF2 put the 7 from the gas 0.56 eV (77%) too low, the 5 splittings on the surface 0.29 eV (31%) too low and the 3 recombinations 0.28 eV (22%) too high. In rev-vdW-DF2, 29 differences between them of over 0.2 eV (0.87 on average) were 58% off, and 86% had the right sign. So rev-vdW-DF2 missed our pass mark (0.2 eV and 25%, with differences under 50% off and 85% right in sign). RPBE met it. Trends between faces are barely tested. No measured case had a halogen, a precursor or a large ligand, or was on Mo or a silicide. That check is of clean faces. Among spectators only two values were checked, water's binding among O on Ru and CO's barrier to burning among O on Rh (with 0.44 of a layer, against the measured 0.5), and the mean absolute error was 0.18 eV (20% of the mean size) in rev-vdW-DF2, 0.33 (37%) in r²SCAN+rVV10, 0.18 (21%) in optB88-vdW and 0.27 (30%) in RPBE. These are too few for a pass."], "members": [{"member": "none", "rev-vdW-DF2": -0.57, "r²SCAN+rVV10": -0.5, "optB88-vdW": -0.7, "RPBE": 1.1}, {"member": "dmbd*, 2 in the cell, or 1.2 a nm² (dmbd is 2,3-dimethylbutadiene, C6H10)", "note": "Its own record lists doubts.", "rev-vdW-DF2": -0.39, "r²SCAN+rVV10": -0.35, "optB88-vdW": -0.59, "RPBE": 1.83}, {"member": "CH3CH(CH2)CH3*, 3 in the cell, or 1.9 a nm² (CH3CH(CH2)CH3 is isobutyl, C4H9)", "note": "Its own record lists doubts.", "rev-vdW-DF2": -0.89, "r²SCAN+rVV10": -0.8, "optB88-vdW": -1.11, "RPBE": 1.16}, {"member": "C2H5*, 7 in the cell, or 4.3 a nm²", "note": "Its own record lists doubts.", "rev-vdW-DF2": 0.54, "r²SCAN+rVV10": 0.45, "optB88-vdW": 0.32, "RPBE": 3.54}, {"member": "Al*, 24 in the cell, or 14.9 a nm²", "note": "The saddle's mode hardly changes the reacting Ru–C distance, so it's mainly another motion, such as a turn, a slide or an approach to the slab. Its own record lists doubts.", "rev-vdW-DF2": -1.32, "r²SCAN+rVV10": -1.67, "optB88-vdW": -1.59, "RPBE": 1.33}, {"member": "H*, 26 in the cell, or 16.1 a nm²", "note": "Its own record lists doubts.", "rev-vdW-DF2": -1.53, "r²SCAN+rVV10": -1.87, "optB88-vdW": -1.57, "RPBE": 0.55}, {"member": "Ru*, 36 in the cell, or 22.3 a nm²", "note": "Its own record lists doubts.", "rev-vdW-DF2": -5.24, "r²SCAN+rVV10": -5.37, "optB88-vdW": -5.09, "RPBE": -2.66}], "agreement": {"margin": 0.05, "all methods but RPBE": {"on_each_member's_sign": {"agree": 7, "disagree": 0}, "on_each_pair's_order": {"agree": 20, "disagree": 0, "too_close_to_tell": 1}}, "all methods": {"on_each_member's_sign": {"agree": 2, "disagree": 5}, "on_each_pair's_order": {"agree": 17, "disagree": 3, "too_close_to_tell": 1}}, "r²SCAN+rVV10 against rev-vdW-DF2": {"on_each_member's_sign": {"agree": 7, "disagree": 0}, "on_each_pair's_order": {"agree": 21, "disagree": 0}, "mean_difference": -0.101, "mean_absolute_difference_as_percent_of_the_mean_size": 10.6, "mean_absolute_difference_in_changes_between_members_as_percent_of_their_mean_size": 11.3}, "optB88-vdW against rev-vdW-DF2": {"on_each_member's_sign": {"agree": 7, "disagree": 0}, "on_each_pair's_order": {"agree": 20, "disagree": 0, "too_close_to_tell": 1}, "mean_difference": -0.133, "mean_absolute_difference_as_percent_of_the_mean_size": 11.7, "mean_absolute_difference_in_changes_between_members_as_percent_of_their_mean_size": 8.4}, "RPBE against rev-vdW-DF2": {"on_each_member's_sign": {"agree": 2, "disagree": 5}, "on_each_pair's_order": {"agree": 18, "disagree": 3}, "mean_difference": 2.32, "mean_absolute_difference_as_percent_of_the_mean_size": 155.1, "mean_absolute_difference_in_changes_between_members_as_percent_of_their_mean_size": 27.9}}}]}